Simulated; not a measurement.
{"formula": "Ti5FeCo6", "space_group": "Immm", "property": "electric field gradients and quadrupole couplings", "method": {"name": "r²SCAN", "program": "dft", "known_error": "In our tests on 74 crystals, none a known magnet or with a U, 83 quadrupole couplings lay typically 10% from the measured ones, but small ones can be far off, and in four salts with nearly degenerate d orbitals Fe's Mössbauer splittings were mostly 1.6 to 3 times too large."}, "notes": ["The gradients are for atoms at rest. Vzz is the tensor's principal value of largest size. A coupling is the size of eQVzz/h, for the isotope's tabulated quadrupole moment Q (Stone, IAEA, INDC(NDS)-0833, 2021). A site's number counts its element's sites in the structure's order.", "The gradients are those of the magnetic state, whose order, uneven filling of the orbitals or slight distortion can give a site a gradient or an asymmetry that the structure's symmetry forbids. Where it makes a site's atoms differ, the largest is given. An NQR line leaves out the hyperfine field of that order, which would split it.", "The remaining notes are on the crystal's structure and ground state.", "r²SCAN puts the magnetic metals Cr, Fe and Co too low in energy beside many of their compounds, so one that has been made can seem unstable, most of all where that element is among its competing phases.", "r²SCAN can give a metal moments that are too large, or that the real one lacks, and can choose the wrong order."], "caution": "Some of these results are doubtful; see the notes after them.", "structure": {"cell": {"a": 4.191, "b": 5.924, "c": 12.58}, "sites": [["Ti", "2a", 0, 0, 0], ["Ti", "4i", 0, 0, 0.336], ["Ti", "4j", 0.5, 0, 0.1674], ["Fe", "2d", 0.5, 0, 0.5], ["Co", "4h", 0, 0.2482, 0.5], ["Co", "8l", 0, 0.2512, 0.1656]], "relaxed_in": "r²SCAN", "starting_structure": "a calculated one from the Alexandria database"}, "values": {"sites": {"Ti1": {"Vzz_1e21_V_per_m2": -0.65, "asymmetry": 0.53, "isotope": "49Ti", "quadrupole_coupling_size_MHz": 3.88, "highest_NQR_line_MHz": 0.807}, "Ti2": {"Vzz_1e21_V_per_m2": -0.27, "asymmetry": 0.75, "isotope": "49Ti", "quadrupole_coupling_size_MHz": 1.61, "highest_NQR_line_MHz": 0.324}, "Ti3": {"Vzz_1e21_V_per_m2": 0.17, "asymmetry": 0.42, "isotope": "49Ti", "quadrupole_coupling_size_MHz": 1.02, "highest_NQR_line_MHz": 0.215}, "Fe": {"Vzz_1e21_V_per_m2": -0.27, "asymmetry": 0.0}, "Co1": {"Vzz_1e21_V_per_m2": -0.58, "asymmetry": 0.28, "Vzz_axis": "along a", "isotope": "59Co", "quadrupole_coupling_size_MHz": 5.87, "highest_NQR_line_MHz": 1.25}, "Co2": {"Vzz_1e21_V_per_m2": -0.52, "asymmetry": 0.15, "Vzz_axis": "along its bonds to Fe and Ti", "isotope": "59Co", "quadrupole_coupling_size_MHz": 5.27, "highest_NQR_line_MHz": 1.13}}}, "ground_state": {"method": "r²SCAN", "program": "dft", "energy_above_hull_meV_per_atom": 14, "magnetic_order": "ferromagnetic"}, "notes_on_the_results": {"notes": ["By Löwdin's projections, Co1's d orbitals hold 7.79 electrons, and dxy + dx²−y² − (dxz + dyz)/2 − dz² is +0.01, with z along the axis of Vzz; Co2's d orbitals hold 7.79 electrons, and dxy + dx²−y² − (dxz + dyz)/2 − dz² is +0.01, with z along the axis of Vzz. These counts move charge from anions to cations, so they compare only between sites with like neighbours, and to about 0.03 electron. A positive imbalance makes Vzz more positive, but uneven p orbitals, which aren't counted, often outweigh it.", "At Ti1, Ti2, Ti3 and Fe, a coarser mesh of k-points may change the gradient by up to a quarter, or by 0.04 × 10²¹ V/m² where it is small."]}, "run_times": {"this_property": ["r²SCAN single point with electric field gradients, 2 runs (12 atoms, spin-polarised): 41 s (560 k-points) and 87 s (1,125 k-points) on 16 vCPUs (AMD EPYC).", "r²SCAN single point (12 atoms, 560 k-points, spin-polarised): 48 s on 16 vCPUs (AMD EPYC).", "Together these used 47 vCPU-minutes."]}}